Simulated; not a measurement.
{"formula": "Sc8C3Se2", "space_group": "C2/m", "property": "magnetic ground state among collinear orders", "method": {"name": "r²SCAN", "program": "dft", "known_error": "On metals with no moment on V to Ni or in an f shell in our tests, it told rightly whether a magnet has a net moment or is an antiferromagnet in 4 of 7, gave moments to 7 of 18 that have no magnetic order, and made weak magnets' moments several times too large. Its competing phases and elements may have used any of our builds. Put on one zero, their energies agreed within 0.13 meV per atom in nine of ten, but about one magnetic run in fifty ended in another state."}, "notes": ["The moments are spins alone, and a site's is that within a sphere whose radius is about 0.4 of its atom's shortest bond.", "A label such as Sc1 counts that element's sites, in the structure's order.", "The polarisation is averaged over about 0.1 eV."], "caution": "Some of these results are doubtful; see the notes after them.", "structure": {"cell": {"a": 12.713, "b": 6.937, "c": 5.894, "beta": 108.94}, "sites": [["Sc", "4i", 0.1014, 0, 0.7434], ["Sc", "4i", 0.3963, 0, 0.2736], ["Sc", "8j", 0.1008, 0.2369, 0.2409], ["C", "2a", 0, 0, 0], ["C", "4h", 0, 0.2544, 0.5], ["Se", "4i", 0.2529, 0, 0.5161]], "relaxed_in": "r²SCAN", "starting_structure": "a calculated one from the Alexandria database"}, "values": {"magnetic_order": "ferromagnetic", "kind_of_order_is_decided_in_this_method": false, "net_moment_μB_per_formula_unit": 1.02, "magnetisation_T": 0.048, "site_moments_μB": {"Sc1": 0.05, "Sc2": 0.06, "Sc3": 0.06}, "spin_polarisation_at_fermi_level_percent": 6}, "ground_state": {"method": "r²SCAN", "program": "dft", "energy_above_hull_meV_per_atom": 52}, "notes_on_the_results": {"notes": ["The magnetic order is undecided, since a rougher run with opposed spins, which are slight within the atomic spheres, ended near or below parallel spins and wasn't followed up. The values are for the lowest of the other states. The pairs that Se bridges at over 140° are Sc–Se–Sc at 5.31 Å (174°) and 5.33 Å (178°). DFT often gives a metal weak moments that the real one lacks, so this one's may not be real.", "No state is clearly lower than this one, of those found from nine collinear starts. One rougher run, whose opposed spins are slight within the atomic spheres, ended 0.2 meV per Sc below parallel spins, and isn't counted among the other states."]}}